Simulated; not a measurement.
{"formula": "YPt3P", "space_group": "P4mm", "property": "plasma frequency and Fermi velocity", "method": {"name": "r²SCAN", "program": "Our DFT code and BoltzTraP2 26.3.1", "known_error": "In our tests on 28 metals, its plasma frequencies missed the measured ones by 13% in the median and were mostly too high, most of all in the magnets Fe and FeSn, at 1.7 and 2.6 times the measured."}, "notes": ["BoltzTraP2 interpolated the bands from 224 irreducible k-points. The sums over the Fermi surface are at 300 K, without spin–orbit coupling. The plasma frequency is Drude's, unscreened. All electrons are taken to have one mean free path λ, which isn't calculated. Correlations that make electrons heavier are left out."], "values": {"plasma_frequency_eV": 4.05, "rms_fermi_velocity_1e5_m_per_s": 5.26, "resistivity_times_mean_free_path_1e-16_ohm_m2": 16.8, "lowest_plasma_frequency_eV": 3.97, "highest_plasma_frequency_eV": 4.2, "resistivity_times_mean_free_path_along_best_axis_1e-16_ohm_m2": 16.8, "resistivity_times_mean_free_path_along_worst_axis_1e-16_ohm_m2": 16.8}, "structure": {"cell": {"a": 3.977, "c": 5.485}, "sites": [["Y", "1a", 0, 0, 0], ["Pt", "1b", 0.5, 0.5, 0.1596], ["Pt", "2c", 0.5, 0, 0.5193], ["P", "1b", 0.5, 0.5, 0.7526]], "relaxed_in": "r²SCAN", "starting_structure": "a calculated one, made by putting other elements into a structure from the Materials Project or the Crystallography Open Database and relaxing it with the learned potential PET-OMat"}, "ground_state": {"method": "r²SCAN", "program": "our DFT code", "energy_above_hull_meV_per_atom": 0, "magnetic_order": "none"}, "notes_on_the_results": {"notes": ["The plasma frequency is 3.97 eV in the ab plane and 4.20 along c, with a root mean square of 4.05. On their own k-mesh, these sums have 0.39 states per eV and atom at the Fermi level.", "The remaining notes are on the crystal's structure and ground state.", "An estimate puts this formula's other structure higher. It rests on a stored DFT result in VASP's r²SCAN, shifted by a fit to the scale of our DFT code's r²SCAN. Only the shift depends on a structure that a learned potential relaxed."]}, "run_times": {"this_property": ["Our DFT code, r²SCAN single point with band energies, 3 runs (5 atoms, 490 k-points): from 14 s (bands at 90 k-points) to 31 s (bands at 320 k-points) on 4 vCPUs (AMD EPYC), summing to 59 s.", "BoltzTraP2, band interpolation and Boltzmann transport, 2 runs (5 atoms): 8 s (3 bands, 90 irreducible k-points) and 8 s (4 bands, 224 irreducible k-points) on 4 vCPUs (AMD EPYC).", "Together these used 5.0 vCPU-minutes."]}}